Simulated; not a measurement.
{"formula": "Cs2Mg(SO4)2·6H2O", "space_group": "P2_1/c", "property": "electric field gradients and quadrupole couplings", "method": {"name": "r²SCAN", "program": "dft", "known_error": "In our tests on 74 crystals, 83 quadrupole couplings of various elements lay typically 10% from the measured ones, and within 25% four times in five, though small ones can be far off."}, "notes": ["The gradients are for atoms at rest. Vzz is the tensor's principal value of largest size. A coupling is the size of eQVzz/h, for the isotope's tabulated quadrupole moment Q (Stone, IAEA, INDC(NDS)-0833, 2021). A site's number counts its element's sites in the structure's order.", "Our tests had no ²H. Where water or a CH₃, NH₃ or NH₄ group turns, a measured coupling is an average, and can be far smaller.", "The remaining notes are on the crystal's structure and ground state.", "The gap in r²SCAN is typically 20 to 30% too narrow, by our tests."], "caution": "Some of these results are doubtful; see the notes after them.", "structure": {"cell": {"a": 6.36, "b": 12.817, "c": 9.302, "beta": 106.96}, "sites": [["Cs", "4e", 0.3529, 0.1445, 0.6299], ["Mg", "2a", 0, 0, 0], ["H", "4e", 0.019, 0.6827, 0.6515], ["H", "4e", 0.0754, 0.5963, 0.7748], ["H", "4e", 0.0866, 0.1291, 0.2357], ["H", "4e", 0.3181, 0.0988, 0.2123], ["H", "4e", 0.3117, 0.639, 0.5216], ["H", "4e", 0.3362, 0.561, 0.4009], ["S", "4e", 0.2598, 0.6461, 0.1033], ["O", "4e", 0.0033, 0.1084, 0.8315], ["O", "4e", 0.06, 0.6829, 0.141], ["O", "4e", 0.1605, 0.1083, 0.1616], ["O", "4e", 0.1973, 0.5803, 0.9671], ["O", "4e", 0.2909, 0.5652, 0.4927], ["O", "4e", 0.3899, 0.7371, 0.0806], ["O", "4e", 0.3981, 0.583, 0.2305]], "relaxed_in": "r²SCAN", "starting_structure": "a measured one from the Crystallography Open Database"}, "values": {"sites": {"Cs": {"Vzz_1e21_V_per_m2": 3.25, "asymmetry": 0.78, "isotope": "133Cs", "quadrupole_coupling_size_MHz": 0.269, "highest_NQR_line_MHz": 0.054}, "Mg": {"Vzz_1e21_V_per_m2": -0.79, "asymmetry": 0.69, "Vzz_axis": "at 16° to its shortest bond (to O)", "isotope": "25Mg", "quadrupole_coupling_size_MHz": 3.82, "highest_NQR_line_MHz": 1.06}, "H1": {"Vzz_1e21_V_per_m2": 3.29, "asymmetry": 0.12, "isotope": "2H", "quadrupole_coupling_size_MHz": 0.228, "highest_NQR_line_MHz": 0.177}, "H2": {"Vzz_1e21_V_per_m2": 3.35, "asymmetry": 0.12, "isotope": "2H", "quadrupole_coupling_size_MHz": 0.232, "highest_NQR_line_MHz": 0.18}, "H3": {"Vzz_1e21_V_per_m2": 3.5, "asymmetry": 0.12, "isotope": "2H", "quadrupole_coupling_size_MHz": 0.242, "highest_NQR_line_MHz": 0.188}, "H4": {"Vzz_1e21_V_per_m2": 3.28, "asymmetry": 0.13, "isotope": "2H", "quadrupole_coupling_size_MHz": 0.226, "highest_NQR_line_MHz": 0.177}, "H5": {"Vzz_1e21_V_per_m2": 3.29, "asymmetry": 0.13, "isotope": "2H", "quadrupole_coupling_size_MHz": 0.228, "highest_NQR_line_MHz": 0.178}, "H6": {"Vzz_1e21_V_per_m2": 3.47, "asymmetry": 0.12, "isotope": "2H", "quadrupole_coupling_size_MHz": 0.24, "highest_NQR_line_MHz": 0.187}, "S": {"Vzz_1e21_V_per_m2": -0.65, "asymmetry": 0.88, "isotope": "33S", "quadrupole_coupling_size_MHz": 1.09, "highest_NQR_line_MHz": 0.609}, "O1": {"Vzz_1e21_V_per_m2": -13.3, "asymmetry": 0.76, "isotope": "17O", "quadrupole_coupling_size_MHz": 8.22, "highest_NQR_line_MHz": 2.26}, "O2": {"Vzz_1e21_V_per_m2": 13.7, "asymmetry": 0.14, "isotope": "17O", "quadrupole_coupling_size_MHz": 8.46, "highest_NQR_line_MHz": 2.53}, "O3": {"Vzz_1e21_V_per_m2": -13.2, "asymmetry": 0.83, "isotope": "17O", "quadrupole_coupling_size_MHz": 8.18, "highest_NQR_line_MHz": 2.23}, "O4": {"Vzz_1e21_V_per_m2": 13.5, "asymmetry": 0.05, "isotope": "17O", "quadrupole_coupling_size_MHz": 8.37, "highest_NQR_line_MHz": 2.51}, "O5": {"Vzz_1e21_V_per_m2": -13.3, "asymmetry": 0.74, "isotope": "17O", "quadrupole_coupling_size_MHz": 8.21, "highest_NQR_line_MHz": 2.27}, "O6": {"Vzz_1e21_V_per_m2": 13.4, "asymmetry": 0.1, "isotope": "17O", "quadrupole_coupling_size_MHz": 8.3, "highest_NQR_line_MHz": 2.48}, "O7": {"Vzz_1e21_V_per_m2": 13.5, "asymmetry": 0.15, "isotope": "17O", "quadrupole_coupling_size_MHz": 8.38, "highest_NQR_line_MHz": 2.5}}}, "ground_state": {"method": "r²SCAN", "program": "dft", "energy_above_hull_meV_per_atom": 0, "magnetic_order": "none"}, "notes_on_the_results": {"notes": ["Where the asymmetry is near 1, Vzz's sign and axis say little."]}, "run_times": {"this_property": ["r²SCAN single point with electric field gradients (62 atoms, 63 k-points): 24 s on 16 vCPUs (AMD EPYC)."]}}